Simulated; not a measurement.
{"formula": "CsHgAsS3", "space_group": "P2_1/c", "property": "orbital make-up of the electronic states", "method": {"name": "r²SCAN+rVV10, with Löwdin's projections of the states", "program": "our DFT code", "known_error": "In our tests on 61 crystals, our DFT code and VASP agreed within 0.05 eV on a centre and 1 point on a share nine times in ten, but another choice of orbitals often changes a share by 10 to 60% of itself, and typically moves a centre by 0.1 eV, or by 0.3 for an early metal's d and 0.7 for a metal's p."}, "notes": ["Our DFT code projects the states on free atoms' orbitals, made orthogonal by Löwdin's method, and our own script averages over energy, so counts and shares are approximate.", "A shell's centre is the mean energy of the middle 80% of its filled states, over all its element's atoms, and its marks are the means around their 10% and 90% points. Its count includes its share of the bonds, so a formally empty shell has one too.", "Energies are from the valence-band top, and states are counted down to −17 eV. A shell may have gaps between its marks, so its centre is a mean and needn't be a level. Weight in a distant band can pull a mark far out, and the centre too.", "The shares of the highest filled and the lowest empty state are means over any states that are degenerate with them. Those within 0.3 eV can differ, since a flatter band nearby can outweigh that state.", "The empty d shell of Cs isn't projected on, so the other atoms' shares take in part of that weight.", "These states are calculated without spin–orbit coupling, which would split Cs 5p and Hg 5d.", "The remaining notes are on the crystal's structure and ground state.", "The gap in r²SCAN+rVV10 is typically 20 to 30% too narrow, by our tests."], "caution": "Some of these results are doubtful; see the notes after them.", "structure": {"cell": {"a": 10.092, "b": 6.66, "c": 13.971, "beta": 131.58}, "sites": [["Cs", "4e", 0.1157, 0.2128, 0.181], ["Hg", "4e", 0.4843, 0.1523, 0.1371], ["As", "4e", 0.3997, 0.6422, 0.0332], ["S", "4e", 0.2188, 0.1105, 0.4809], ["S", "4e", 0.2558, 0.6972, 0.346], ["S", "4e", 0.3357, 0.6543, 0.6306]], "relaxed_in": "r²SCAN+rVV10", "starting_structure": "a measured one from the Crystallography Open Database"}, "values": {"filled_shells": {"Cs 5p": {"electrons_per_atom": 6.0, "centre_eV": -7.64, "lower_mark_eV": -7.8, "upper_mark_eV": -7.3}, "Hg 5d": {"electrons_per_atom": 9.9, "centre_eV": -6.17, "lower_mark_eV": -6.6, "upper_mark_eV": -4.8}, "As 4s": {"electrons_per_atom": 1.7, "centre_eV": -10.33, "lower_mark_eV": -14.4, "upper_mark_eV": -2.4}, "As 4p": {"electrons_per_atom": 2.9, "centre_eV": null, "lower_mark_eV": null, "upper_mark_eV": -1.0}, "S 3p": {"electrons_per_atom": 4.8, "centre_eV": -1.99, "lower_mark_eV": -5.7, "upper_mark_eV": -0.3}}, "shares_within_0.3_eV_of_the_valence_band_top_percent": {"S 3p": 82, "As 4p": 7, "Hg 5d": 5, "As 4s": 3, "the rest": 4}, "shares_within_0.3_eV_of_the_conduction_band_bottom_percent": {"S 3p": 28, "As 4p": 7, "Hg 5d": 1, "As 4s": 1, "the rest": 63}, "shares_of_the_highest_filled_state_percent": {"S 3p": 91, "Hg 5d": 6, "the rest": 2}, "shares_of_the_lowest_empty_state_percent": {"S 3p": 23, "As 4p": 7, "Hg 5d": 1, "the rest": 69}}, "ground_state": {"method": "r²SCAN+rVV10", "program": "our DFT code", "energy_above_hull_meV_per_atom": 0, "magnetic_order": "none"}, "notes_on_the_results": {"notes": ["Part of As 4p lies far down, among the s bands, which pull its lower mark down to −12.2 eV, and can pull its centre too, which comes out at −4.42 eV, so neither is given as a value.", "The highest energy at which Cs 5p holds most of the states is −7.41 eV, and the next band begins 0.80 eV above that.", "The rest of the states lies in shells that aren't named, such as most elements' outer s, or in no orbital, as between the atoms. At the conduction-band bottom it is so large that the named shells are a poor description. Most metals' empty p shells aren't projected on, so their neighbours' counts and shares take in part of that weight."]}, "run_times": {"this_property": ["Our DFT code, r²SCAN+rVV10 single point with density of states (24 atoms, 36 k-points, 324-point k-mesh for the density of states): 93 s on 16 vCPUs (AMD EPYC)."]}}